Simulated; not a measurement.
{"material": "amorphous Ta₀.₆Si₀.₄O₂.₃ on In₂AsP", "family": "amorphous insulators on silicon, germanium and other cubic channels", "design": {"channel": "In2AsP", "host": "Ta", "guest": "Si", "share": 0.4, "nitrogen": 0}, "what": "one periodic stack of amorphous Ta₀.₆Si₀.₄O₂.₃ and In₂AsP(001), with two interfaces", "formula": "In48Ta28As20O120P20Si19", "method": "A stack is periodic, with two abrupt interfaces on In₂AsP(001), and has no native oxide, interlayer, hydrogen or fixed charge. Both of the channel's faces end in In. The insulator has just enough extra anions to take the electrons of the faces' cut bonds. The channel is an unstrained, ordered cell of eight atoms, and not a random alloy. The insulator was melted and quenched between the faces by the learned potential PET-MAD, with every mass set to 25 u, under restraints that keep the channel whole, its back bonds free of anions, the anions apart and the film unpolarised. Then r²SCAN relaxed it for up to about eight steps at one k-point, with the channel's inner planes held, and lined up the two sides by the potentials at their atoms. The insulator's edges are medians over 6 cells of the glass alone, which PET-MAD quenched and r²SCAN relaxed. They are from PBE0 with 1/ε∞ of exact exchange, in one snapshot of PET-MAD's zero-point and 300 K vibrations. The channel's edges are HSE06's at r²SCAN's lattice, with the valence edge raised as spin–orbit coupling raises r²SCAN's. The code is our DFT code, but for the channel's lattice and spin–orbit shift and the glass's ε∞, which are VASP's.", "check_against_measurements": {"summary": "This method failed its check, against internal photoemission from one group on 12 channels and photoemission from seven groups on silicon. Between channels, a change in the insulator's conduction edge over the channel's valence edge was 0.68 eV off (root mean square), where 0.5 was allowed and predicting no change gives 0.70. A change of insulator was 0.69 eV off for electrons, against 0.64, and 0.87 for holes, against 0.92. Without silica, both were about twice as far off as predicting no change. Against internal photoemission, the conduction edges of insulators other than silica lay 0.5 eV too low on silicon, on average, and 0.5 eV too high on germanium. Barriers for holes were 0.7 eV too high on average, and Al₂O₃'s and HfO₂'s on silicon 0.9 to 2.3 eV too high. Nine of the alloy channels weren't compared, SiGe among them. The channel's gap, which the barrier for electrons subtracts, is unchecked, as are the density, the permittivity and the bonds.", "properties": {}}, "caveats": ["The potential feels no long-range field, and it sets where the ions near the interface end up, and so the interface's dipole. Melting eight pairs again in r²SCAN moved their mean barriers by up to 0.7 eV, and the standard errors leave that out.", "A stack has a gap if r²SCAN gives it over 0.3 eV at its one k-point. The others are averaged in, and the mean is unsound if they are the majority.", "By our own rule, a cell is partly crystallised if its cations' strongest Bragg peak is over half a perfect crystal's. Glassy ones have 0.15 to 0.4 of it, and some lie between.", "The hybrid's gaps of these glasses can miss those of real films by about 2 eV either way. Silica's is 9.9 eV against a measured 8.9 (Afanas'ev and Stesmans, 2000)."], "this_stack": {"electron_barrier_ev": 2.835, "hole_barrier_ev": 2.797, "r2scan_gap_at_one_k_point_ev": 1.699}, "mean_of_all_stacks": {"electron_barrier_ev": 2.544, "hole_barrier_ev": 3.091, "percent_with_a_gap": 100.0}, "partly_crystallised": false, "strongest_bragg_peak_of_the_cations": 0.179, "mean_atom_of_the_channel_faces": {"bonds_to_insulator_anions": 2.625, "bonds_to_insulator_cations": 0.188, "bonds_along_the_face": 0.0, "share_with_under_four_bonds": 0.0}, "largest_force_left_ev_angstrom": 0.053, "quench_ps": 13.8, "structure_from_learned_potential": {"lattice_angstrom": [[12.012, 0.0, 0.0], [0.0, 12.012, 0.0], [0.0, 0.0, 34.529]], "sites_fractional": [["In", 0.0005, 0.9931, 0.4347], ["In", 0.2247, 0.2728, 0.4378], ["In", 0.9595, 0.4841, 0.4398], ["In", 0.2831, 0.7684, 0.4289], ["In", 0.4875, 0.008, 0.4253], ["In", 0.7513, 0.2574, 0.4206], ["In", 0.4949, 0.493, 0.4343], ["In", 0.7509, 0.7752, 0.4393], ["P", 0.1036, 0.3831, 0.3912], ["As", 0.3578, 0.1463, 0.3915], ["P", 0.1273, 0.8711, 0.3935], ["As", 0.3849, 0.6245, 0.3859], ["P", 0.6161, 0.3802, 0.3868], ["As", 0.8839, 0.1188, 0.3878], ["P", 0.6221, 0.8791, 0.3919], ["As", 0.8685, 0.6364, 0.3952], ["In", 0.0073, 0.2512, 0.3461], ["In", 0.2435, 0.0025, 0.3486], ["In", 0.0041, 0.7466, 0.3489], ["In", 0.2409, 0.4982, 0.3488], ["In", 0.5008, 0.2493, 0.3462], ["In", 0.7452, 0.9988, 0.3472], ["In", 0.5098, 0.7526, 0.3459], ["In", 0.7471, 0.5077, 0.3485], ["P", 0.125, 0.125, 0.3044], ["As", 0.375, 0.375, 0.3044], ["P", 0.125, 0.625, 0.3044], ["As", 0.375, 0.875, 0.3044], ["P", 0.625, 0.125, 0.3044], ["As", 0.875, 0.375, 0.3044], ["P", 0.625, 0.625, 0.3044], ["As", 0.875, 0.875, 0.3044], ["In", 0.004, 0.0, 0.2609], ["In", 0.246, 0.25, 0.2609], ["In", 0.004, 0.5, 0.2609], ["In", 0.246, 0.75, 0.2609], ["In", 0.504, 0.0, 0.2609], ["In", 0.746, 0.25, 0.2609], ["In", 0.504, 0.5, 0.2609], ["In", 0.746, 0.75, 0.2609], ["P", 0.125, 0.375, 0.2174], ["As", 0.375, 0.125, 0.2174], ["P", 0.125, 0.875, 0.2174], ["As", 0.375, 0.625, 0.2174], ["P", 0.625, 0.375, 0.2174], ["As", 0.875, 0.125, 0.2174], ["P", 0.625, 0.875, 0.2174], ["As", 0.875, 0.625, 0.2174], ["In", 0.004, 0.25, 0.1739], ["In", 0.246, 0.0, 0.1739], ["In", 0.004, 0.75, 0.1739], ["In", 0.246, 0.5, 0.1739], ["In", 0.504, 0.25, 0.1739], ["In", 0.746, 0.0, 0.1739], ["In", 0.504, 0.75, 0.1739], ["In", 0.746, 0.5, 0.1739], ["P", 0.125, 0.125, 0.1304], ["As", 0.375, 0.375, 0.1304], ["P", 0.125, 0.625, 0.1304], ["As", 0.375, 0.875, 0.1304], ["P", 0.625, 0.125, 0.1304], ["As", 0.875, 0.375, 0.1304], ["P", 0.625, 0.625, 0.1304], ["As", 0.875, 0.875, 0.1304], ["In", 0.0045, 0.0012, 0.0868], ["In", 0.2541, 0.2409, 0.089], ["In", 0.0116, 0.4926, 0.0873], ["In", 0.2523, 0.7454, 0.0908], ["In", 0.506, 0.999, 0.0872], ["In", 0.7489, 0.2451, 0.0873], ["In", 0.509, 0.4986, 0.0863], ["In", 0.7491, 0.7454, 0.0903], ["P", 0.1437, 0.3703, 0.0462], ["As", 0.3757, 0.12, 0.0443], ["P", 0.1415, 0.8785, 0.0493], ["As", 0.3853, 0.6374, 0.0464], ["P", 0.6345, 0.371, 0.043], ["As", 0.8789, 0.1269, 0.0406], ["P", 0.6384, 0.8736, 0.0482], ["As", 0.8738, 0.6205, 0.048], ["In", 0.0176, 0.2569, 0.0025], ["In", 0.2446, 0.9958, 0.9971], ["In", 0.0355, 0.7312, 0.0157], ["In", 0.2732, 0.4978, 0.0055], ["In", 0.5032, 0.2529, 0.0022], ["In", 0.7514, 0.9913, 0.0009], ["In", 0.5292, 0.7524, 0.0026], ["In", 0.7778, 0.4755, 0.0013], ["O", 0.8663, 0.4604, 0.6944], ["O", 0.5426, 0.6599, 0.5299], ["O", 0.8492, 0.9858, 0.5658], ["O", 0.7597, 0.3613, 0.6388], ["Si", 0.6355, 0.103, 0.7875], ["Si", 0.3037, 0.4504, 0.7005], ["O", 0.9428, 0.8115, 0.8939], ["O", 0.9025, 0.4695, 0.8836], ["Si", 0.0904, 0.1193, 0.9354], ["O", 0.1229, 0.7645, 0.6513], ["O", 0.006, 0.9377, 0.6794], ["Ta", 0.1834, 0.3615, 0.7794], ["O", 0.801, 0.9052, 0.953], ["O", 0.9595, 0.7274, 0.701], ["O", 0.1383, 0.2302, 0.7667], ["O", 0.0449, 0.8572, 0.5935], ["O", 0.203, 0.8811, 0.9532], ["O", 0.3704, 0.9376, 0.7054], ["Ta", 0.637, 0.6013, 0.9343], ["O", 0.689, 0.4779, 0.5413], ["O", 0.1212, 0.1144, 0.9817], ["O", 0.2577, 0.4998, 0.6121], ["O", 0.7798, 0.6568, 0.8953], ["O", 0.7094, 0.4698, 0.9464], ["Ta", 0.1049, 0.4662, 0.6123], ["O", 0.2769, 0.3299, 0.8233], ["O", 0.078, 0.3391, 0.6415], ["O", 0.3142, 0.1644, 0.6254], ["Ta", 0.6271, 0.1404, 0.4984], ["Ta", 0.2655, 0.9616, 0.8321], ["O", 0.9172, 0.6136, 0.9535], ["O", 0.5411, 0.8166, 0.5825], ["Si", 0.5834, 0.085, 0.7105], ["O", 0.7138, 0.7117, 0.962], ["O", 0.2201, 0.1053, 0.8323], ["Ta", 0.3529, 0.8246, 0.7405], ["O", 0.4982, 0.5355, 0.8297], ["O", 0.6313, 0.1449, 0.445], ["O", 0.7933, 0.1596, 0.6101], ["O", 0.6847, 0.977, 0.7835], ["O", 0.3661, 0.0548, 0.9583], ["O", 0.599, 0.9514, 0.7083], ["O", 0.7942, 0.8622, 0.7246], ["O", 0.5813, 0.124, 0.829], ["Ta", 0.1931, 0.2175, 0.653], ["O", 0.3792, 0.8097, 0.5317], ["Ta", 0.5418, 0.5892, 0.7104], ["O", 0.4417, 0.4348, 0.5706], ["O", 0.556, 0.0383, 0.8972], ["O", 0.0896, 0.1026, 0.628], ["O", 0.6541, 0.5279, 0.6762], ["O", 0.0027, 0.2273, 0.9381], ["O", 0.3264, 0.5668, 0.8712], ["O", 0.2322, 0.0178, 0.5167], ["Ta", 0.876, 0.8481, 0.6799], ["O", 0.8105, 0.954, 0.6422], ["O", 0.2921, 0.5799, 0.9512], ["Si", 0.7413, 0.4251, 0.6792], ["O", 0.8843, 0.2738, 0.7338], ["O", 0.1911, 0.343, 0.4949], ["O", 0.1329, 0.1234, 0.4578], ["O", 0.3882, 0.3882, 0.9783], ["Si", 0.8391, 0.5733, 0.8644], ["Si", 0.4589, 0.5471, 0.8749], ["O", 0.428, 0.4924, 0.6895], ["O", 0.3004, 0.3525, 0.9079], ["O", 0.5074, 0.2294, 0.5208], ["O", 0.6742, 0.9899, 0.513], ["O", 0.0467, 0.4311, 0.7445], ["Ta", 0.643, 0.8545, 0.7492], ["Si", 0.3446, 0.5267, 0.5767], ["O", 0.27, 0.3425, 0.6753], ["O", 0.1003, 0.4719, 0.8153], ["O", 0.297, 0.6558, 0.4728], ["Si", 0.5302, 0.949, 0.5905], ["O", 0.8419, 0.3347, 0.5667], ["O", 0.0704, 0.6505, 0.7576], ["O", 0.5147, 0.8736, 0.9603], ["O", 0.8649, 0.4813, 0.7698], ["Ta", 0.3752, 0.9554, 0.511], ["Ta", 0.0937, 0.8566, 0.9169], ["O", 0.0854, 0.4691, 0.9284], ["O", 0.4837, 0.049, 0.4847], ["O", 0.5312, 0.6038, 0.9728], ["O", 0.3276, 0.4301, 0.4483], ["Ta", 0.2543, 0.2408, 0.8679], ["O", 0.8452, 0.3582, 0.4553], ["O", 0.542, 0.6435, 0.8904], ["Si", 0.4179, 0.355, 0.9329], ["Ta", 0.1006, 0.9484, 0.6346], ["O", 0.4547, 0.0034, 0.556], ["O", 0.6918, 0.3453, 0.7138], ["O", 0.1397, 0.694, 0.9048], ["O", 0.3947, 0.6493, 0.5852], ["O", 0.723, 0.2032, 0.7775], ["O", 0.6096, 0.0892, 0.9848], ["O", 0.2091, 0.7781, 0.7195], ["O", 0.4913, 0.8514, 0.7671], ["Si", 0.7574, 0.2871, 0.5998], ["O", 0.0315, 0.5874, 0.58], ["O", 0.5335, 0.4607, 0.493], ["O", 0.3646, 0.8991, 0.4574], ["Ta", 0.8334, 0.9918, 0.5107], ["O", 0.2968, 0.4139, 0.7457], ["Si", 0.9173, 0.4052, 0.7336], ["O", 0.5402, 0.1157, 0.7541], ["O", 0.7102, 0.1353, 0.7057], ["O", 0.8522, 0.9126, 0.4613], ["Ta", 0.6291, 0.5795, 0.8044], ["Ta", 0.9959, 0.5552, 0.7897], ["O", 0.4047, 0.1831, 0.8696], ["O", 0.7352, 0.523, 0.8383], ["O", 0.8734, 0.7419, 0.6334], ["Ta", 0.2399, 0.5176, 0.4842], ["O", 0.0479, 0.577, 0.651], ["Ta", 0.965, 0.3231, 0.8919], ["Ta", 0.8208, 0.3886, 0.5136], ["O", 0.6207, 0.7245, 0.7145], ["Si", 0.778, 0.0265, 0.6045], ["O", 0.938, 0.4135, 0.9814], ["Si", 0.118, 0.0828, 0.5027], ["Ta", 0.0134, 0.707, 0.6151], ["Ta", 0.2105, 0.5614, 0.9091], ["O", 0.8717, 0.2378, 0.8684], ["O", 0.0958, 0.5446, 0.4695], ["O", 0.6899, 0.2967, 0.5037], ["O", 0.4145, 0.9775, 0.8459], ["O", 0.9222, 0.628, 0.8319], ["O", 0.4645, 0.967, 0.63], ["O", 0.1962, 0.146, 0.9093], ["Si", 0.0083, 0.521, 0.9639], ["O", 0.2694, 0.528, 0.538], ["O", 0.2695, 0.8807, 0.7858], ["O", 0.0903, 0.1823, 0.5324], ["Si", 0.4909, 0.0852, 0.8598], ["O", 0.6599, 0.7233, 0.7937], ["O", 0.1817, 0.8882, 0.8687], ["O", 0.9982, 0.8066, 0.9635], ["Si", 0.0931, 0.3164, 0.5263], ["O", 0.035, 0.0064, 0.9197], ["O", 0.0101, 0.0, 0.4997], ["O", 0.0992, 0.3012, 0.8668], ["O", 0.8119, 0.1365, 0.4979], ["O", 0.0985, 0.5774, 0.9938], ["Si", 0.4649, 0.7327, 0.5576], ["O", 0.9793, 0.3672, 0.5095], ["O", 0.1145, 0.3754, 0.5672], ["O", 0.6332, 0.2944, 0.5814], ["Ta", 0.1115, 0.6719, 0.701], ["Ta", 0.3645, 0.0439, 0.6623], ["O", 0.6268, 0.6122, 0.4486], ["O", 0.8231, 0.537, 0.4938], ["Ta", 0.8588, 0.7676, 0.9365], ["O", 0.2515, 0.9423, 0.6378], ["O", 0.2153, 0.5526, 0.6966], ["O", 0.4883, 0.4481, 0.9063], ["O", 0.2312, 0.1161, 0.6908], ["Ta", 0.6667, 0.6043, 0.5011], ["O", 0.4936, 0.246, 0.9414], ["O", 0.4135, 0.6825, 0.7269], ["O", 0.6485, 0.0087, 0.5934], ["O", 0.5948, 0.5193, 0.7558], ["Ta", 0.5102, 0.022, 0.9489], ["Si", 0.7532, 0.2374, 0.7331], ["O", 0.7348, 0.7433, 0.4986], ["Ta", 0.5571, 0.3716, 0.5392], ["O", 0.489, 0.1299, 0.6815]]}, "structure_after_r2scan": {"lattice_angstrom": [[12.012, 0.0, 0.0], [0.0, 12.012, 0.0], [0.0, 0.0, 34.529]], "sites_fractional": [["In", 0.9977, 0.9918, 0.4347], ["In", 0.2252, 0.2663, 0.4378], ["In", 0.9577, 0.4776, 0.4388], ["In", 0.2786, 0.7647, 0.4264], ["In", 0.4869, 0.0025, 0.4244], ["In", 0.747, 0.2527, 0.4199], ["In", 0.4955, 0.4938, 0.4356], ["In", 0.7509, 0.7666, 0.4388], ["P", 0.1045, 0.3791, 0.3913], ["As", 0.3577, 0.1429, 0.3916], ["P", 0.1235, 0.871, 0.3926], ["As", 0.3862, 0.6215, 0.3858], ["P", 0.6142, 0.3803, 0.3872], ["As", 0.8822, 0.117, 0.3879], ["P", 0.6236, 0.8755, 0.3918], ["As", 0.8696, 0.6317, 0.3946], ["In", 0.0055, 0.2492, 0.3462], ["In", 0.2424, 0.0016, 0.3486], ["In", 0.0023, 0.7453, 0.3484], ["In", 0.24, 0.4964, 0.3491], ["In", 0.4996, 0.2481, 0.3465], ["In", 0.7441, 0.9974, 0.3472], ["In", 0.5094, 0.752, 0.346], ["In", 0.7461, 0.5057, 0.3484], ["P", 0.125, 0.125, 0.3044], ["As", 0.375, 0.375, 0.3044], ["P", 0.125, 0.625, 0.3044], ["As", 0.375, 0.875, 0.3044], ["P", 0.625, 0.125, 0.3044], ["As", 0.875, 0.375, 0.3044], ["P", 0.625, 0.625, 0.3044], ["As", 0.875, 0.875, 0.3044], ["In", 0.004, 0.0, 0.2609], ["In", 0.246, 0.25, 0.2609], ["In", 0.004, 0.5, 0.2609], ["In", 0.246, 0.75, 0.2609], ["In", 0.504, 0.0, 0.2609], ["In", 0.746, 0.25, 0.2609], ["In", 0.504, 0.5, 0.2609], ["In", 0.746, 0.75, 0.2609], ["P", 0.125, 0.375, 0.2174], ["As", 0.375, 0.125, 0.2174], ["P", 0.125, 0.875, 0.2174], ["As", 0.375, 0.625, 0.2174], ["P", 0.625, 0.375, 0.2174], ["As", 0.875, 0.125, 0.2174], ["P", 0.625, 0.875, 0.2174], ["As", 0.875, 0.625, 0.2174], ["In", 0.004, 0.25, 0.1739], ["In", 0.246, 0.0, 0.1739], ["In", 0.004, 0.75, 0.1739], ["In", 0.246, 0.5, 0.1739], ["In", 0.504, 0.25, 0.1739], ["In", 0.746, 0.0, 0.1739], ["In", 0.504, 0.75, 0.1739], ["In", 0.746, 0.5, 0.1739], ["P", 0.125, 0.125, 0.1304], ["As", 0.375, 0.375, 0.1304], ["P", 0.125, 0.625, 0.1304], ["As", 0.375, 0.875, 0.1304], ["P", 0.625, 0.125, 0.1304], ["As", 0.875, 0.375, 0.1304], ["P", 0.625, 0.625, 0.1304], ["As", 0.875, 0.875, 0.1304], ["In", 0.0028, 0.0024, 0.0863], ["In", 0.2525, 0.2421, 0.0878], ["In", 0.0091, 0.4946, 0.0867], ["In", 0.2487, 0.7484, 0.0901], ["In", 0.5042, 0.0014, 0.0866], ["In", 0.7462, 0.247, 0.086], ["In", 0.5077, 0.4989, 0.0856], ["In", 0.7477, 0.7467, 0.0895], ["P", 0.1395, 0.3709, 0.0448], ["As", 0.3743, 0.1207, 0.0423], ["P", 0.1378, 0.8795, 0.0475], ["As", 0.3788, 0.6352, 0.0457], ["P", 0.6296, 0.371, 0.0405], ["As", 0.8758, 0.1265, 0.0391], ["P", 0.635, 0.8744, 0.0468], ["As", 0.8705, 0.6202, 0.0464], ["In", 0.0135, 0.2573, 0.0006], ["In", 0.2417, 0.9965, 0.9949], ["In", 0.0314, 0.7309, 0.0136], ["In", 0.2669, 0.4987, 0.003], ["In", 0.4976, 0.253, 0.9978], ["In", 0.7477, 0.9912, 0.9987], ["In", 0.5191, 0.7521, 0.0031], ["In", 0.7732, 0.4778, 0.9987], ["O", 0.8594, 0.4669, 0.6905], ["O", 0.5615, 0.6561, 0.5344], ["O", 0.8415, 0.9775, 0.5645], ["O", 0.7545, 0.3572, 0.6376], ["Si", 0.6304, 0.1089, 0.7852], ["Si", 0.2985, 0.452, 0.6977], ["O", 0.9434, 0.814, 0.8915], ["O", 0.8985, 0.4718, 0.8802], ["Si", 0.0879, 0.1217, 0.9334], ["O", 0.1157, 0.7702, 0.6477], ["O", 0.9966, 0.9408, 0.6748], ["Ta", 0.1738, 0.3632, 0.7762], ["O", 0.8009, 0.9076, 0.9507], ["O", 0.9547, 0.7272, 0.6984], ["O", 0.1247, 0.2328, 0.7645], ["O", 0.0451, 0.8585, 0.5889], ["O", 0.2033, 0.8807, 0.9509], ["O", 0.3632, 0.9491, 0.7038], ["Ta", 0.635, 0.6054, 0.9329], ["O", 0.6929, 0.4676, 0.5409], ["O", 0.1185, 0.116, 0.9797], ["O", 0.2559, 0.4986, 0.6098], ["O", 0.7788, 0.6595, 0.8923], ["O", 0.7072, 0.4725, 0.9434], ["Ta", 0.1021, 0.4673, 0.609], ["O", 0.268, 0.3315, 0.8198], ["O", 0.0672, 0.3423, 0.6384], ["O", 0.3069, 0.1697, 0.6223], ["Ta", 0.6239, 0.1324, 0.497], ["Ta", 0.2601, 0.9634, 0.8288], ["O", 0.915, 0.6153, 0.9516], ["O", 0.5373, 0.8168, 0.585], ["Si", 0.5763, 0.0924, 0.7082], ["O", 0.7149, 0.7143, 0.9596], ["O", 0.214, 0.1075, 0.8301], ["Ta", 0.3469, 0.8308, 0.7367], ["O", 0.4976, 0.5529, 0.828], ["O", 0.6247, 0.1417, 0.4439], ["O", 0.7924, 0.153, 0.61], ["O", 0.6789, 0.9832, 0.7804], ["O", 0.3659, 0.0562, 0.9565], ["O", 0.5934, 0.9588, 0.7057], ["O", 0.7908, 0.8661, 0.722], ["O", 0.5775, 0.1292, 0.8271], ["Ta", 0.1835, 0.2212, 0.6492], ["O", 0.3925, 0.7971, 0.5283], ["Ta", 0.537, 0.5958, 0.7057], ["O", 0.444, 0.4286, 0.5711], ["O", 0.5488, 0.0369, 0.8942], ["O", 0.0846, 0.1033, 0.6242], ["O", 0.6487, 0.5323, 0.6713], ["O", 0.9978, 0.2275, 0.9359], ["O", 0.3231, 0.5779, 0.8686], ["O", 0.2264, 0.9956, 0.5143], ["Ta", 0.8705, 0.8474, 0.677], ["O", 0.7945, 0.9465, 0.6399], ["O", 0.2885, 0.582, 0.9486], ["Si", 0.7343, 0.4292, 0.6761], ["O", 0.8772, 0.2813, 0.7308], ["O", 0.1942, 0.3342, 0.4944], ["O", 0.1311, 0.1162, 0.458], ["O", 0.3807, 0.39, 0.9749], ["Si", 0.8361, 0.5764, 0.8609], ["Si", 0.4556, 0.5602, 0.8732], ["O", 0.4242, 0.492, 0.6879], ["O", 0.2959, 0.3611, 0.9036], ["O", 0.5063, 0.2247, 0.5194], ["O", 0.6684, 0.9769, 0.5094], ["O", 0.0403, 0.437, 0.74], ["Ta", 0.6384, 0.8605, 0.7461], ["Si", 0.3477, 0.5219, 0.5756], ["O", 0.2611, 0.3475, 0.6714], ["O", 0.0904, 0.4721, 0.8117], ["O", 0.2818, 0.6532, 0.4708], ["Si", 0.5231, 0.9503, 0.5896], ["O", 0.8425, 0.3265, 0.5667], ["O", 0.0716, 0.6547, 0.7545], ["O", 0.5093, 0.8684, 0.9588], ["O", 0.8587, 0.4902, 0.7657], ["Ta", 0.3737, 0.9432, 0.5088], ["Ta", 0.0939, 0.857, 0.9144], ["O", 0.0814, 0.4689, 0.9262], ["O", 0.4798, 0.042, 0.4838], ["O", 0.5363, 0.6035, 0.9737], ["O", 0.3272, 0.4285, 0.4475], ["Ta", 0.2482, 0.243, 0.8647], ["O", 0.8425, 0.3526, 0.4541], ["O", 0.5357, 0.6554, 0.891], ["Si", 0.413, 0.3624, 0.9292], ["Ta", 0.0965, 0.9486, 0.6311], ["O", 0.4451, 0.9965, 0.5548], ["O", 0.685, 0.3543, 0.712], ["O", 0.1357, 0.693, 0.9031], ["O", 0.3992, 0.644, 0.5845], ["O", 0.7174, 0.2093, 0.7749], ["O", 0.605, 0.0875, 0.9814], ["O", 0.2038, 0.786, 0.7143], ["O", 0.4862, 0.8536, 0.7632], ["Si", 0.7564, 0.28, 0.5992], ["O", 0.0268, 0.5846, 0.5766], ["O", 0.5356, 0.4597, 0.4937], ["O", 0.3672, 0.8903, 0.4548], ["Ta", 0.8267, 0.9786, 0.509], ["O", 0.2883, 0.4124, 0.7425], ["Si", 0.9104, 0.4126, 0.7298], ["O", 0.5343, 0.1221, 0.752], ["O", 0.7018, 0.1447, 0.7029], ["O", 0.8515, 0.9054, 0.459], ["Ta", 0.627, 0.5882, 0.8006], ["Ta", 0.9914, 0.5613, 0.7859], ["O", 0.3989, 0.1862, 0.8665], ["O", 0.7321, 0.5286, 0.8343], ["O", 0.8719, 0.741, 0.6298], ["Ta", 0.2366, 0.5119, 0.4833], ["O", 0.0499, 0.582, 0.6471], ["Ta", 0.9594, 0.3247, 0.8899], ["Ta", 0.8234, 0.3762, 0.513], ["O", 0.6175, 0.7305, 0.7111], ["Si", 0.7697, 0.0217, 0.6023], ["O", 0.9339, 0.4139, 0.9789], ["Si", 0.1174, 0.0712, 0.5026], ["Ta", 0.0102, 0.7092, 0.6104], ["Ta", 0.2078, 0.5607, 0.9065], ["O", 0.8669, 0.24, 0.8661], ["O", 0.0883, 0.5302, 0.4725], ["O", 0.6899, 0.2883, 0.503], ["O", 0.4097, 0.9824, 0.8411], ["O", 0.92, 0.6322, 0.8288], ["O", 0.4613, 0.9747, 0.6295], ["O", 0.1942, 0.1533, 0.908], ["Si", 0.0048, 0.5213, 0.9616], ["O", 0.2771, 0.524, 0.536], ["O", 0.2643, 0.883, 0.7823], ["O", 0.1045, 0.1704, 0.5337], ["Si", 0.4855, 0.0879, 0.8572], ["O", 0.6589, 0.7319, 0.7905], ["O", 0.1834, 0.8883, 0.867], ["O", 0.9975, 0.8078, 0.9614], ["Si", 0.0973, 0.3036, 0.5256], ["O", 0.0363, 0.0076, 0.9172], ["O", 0.0047, 0.9953, 0.4997], ["O", 0.0921, 0.3009, 0.864], ["O", 0.8049, 0.1245, 0.4967], ["O", 0.0951, 0.5763, 0.9919], ["Si", 0.4731, 0.7278, 0.5581], ["O", 0.9786, 0.3385, 0.508], ["O", 0.1161, 0.3725, 0.5648], ["O", 0.633, 0.2849, 0.5803], ["Ta", 0.1084, 0.6756, 0.6976], ["Ta", 0.3579, 0.0528, 0.6601], ["O", 0.6307, 0.6122, 0.4505], ["O", 0.8313, 0.5267, 0.4946], ["Ta", 0.8584, 0.7698, 0.9339], ["O", 0.2478, 0.9475, 0.6354], ["O", 0.2142, 0.5581, 0.6941], ["O", 0.4838, 0.4573, 0.9034], ["O", 0.2223, 0.124, 0.688], ["Ta", 0.6775, 0.5985, 0.5024], ["O", 0.4908, 0.2547, 0.937], ["O", 0.4086, 0.6914, 0.72], ["O", 0.6405, 0.0134, 0.5892], ["O", 0.5866, 0.5297, 0.752], ["Ta", 0.5072, 0.0161, 0.9463], ["Si", 0.7462, 0.2451, 0.7306], ["O", 0.7496, 0.7362, 0.4994], ["Ta", 0.558, 0.3652, 0.5388], ["O", 0.481, 0.1389, 0.6798]]}, "definitions": "The barrier for holes is the channel's valence edge less the insulator's, and that for electrons is the insulator's conduction edge less the channel's. By our own rule, the glass's valence edge passes over one filled level for every 20 anions, which in oxides usually puts it 0.2 to 0.7 eV under the highest, and with nitrogen can put it further. Its conduction edge passes over up to as many empty levels that are spread over fewer than ten atoms.", "run_times": ["r²SCAN and HSE06 on the channel's crystal in our DFT code (8 atoms): 118 s on 16 vCPUs (AMD EPYC).", "melt, quench and vibrations of the glass with PET-MAD, 6 runs (99 atoms): 1,942 to 2,043 s each on 4 vCPUs (AMD EPYC).", "r²SCAN relaxation of the glass in our DFT code, 6 runs (99 atoms): 217 to 488 s each on 16 vCPUs (AMD EPYC, Intel Xeon).", "levels of the glass in our DFT code, once with HSE06 and twice with dielectric-dependent PBE0, 6 runs (99 atoms): 219 to 528 s each on 16 vCPUs (AMD EPYC, Intel Xeon).", "melt and quench of the insulator on the channel with PET-MAD, 10 runs (255 atoms): 766 to 1,363 s each on 16 vCPUs (AMD EPYC, Intel Xeon).", "r²SCAN relaxation of the stack in our DFT code, 10 runs (255 atoms): 308 to 618 s each on 16 vCPUs (AMD EPYC, Intel Xeon)."]}